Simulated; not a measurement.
{"material": "amorphous Si₅₆Ge₂₅Zn₁₂Ti₇ oxide", "family": "silicate glasses and oxynitrides", "design": {"base": "Si", "second": "Ge", "second_percent": 25, "third": "Ti", "third_percent": 7, "fourth": "Zn", "fourth_percent": 12, "nitrogen": 0}, "nominal_atomic_percent": {"Ge": 8.68, "O": 65.28, "Si": 19.44, "Ti": 2.43, "Zn": 4.17}, "method": "One cell of this glass, which learned potentials quenched from the melt and DFT then relaxed. One cell's values scatter about the glass's. Springs kept the hot anions from pairing. So fast a quench leaves more disorder than a real glass has, and the composition may really crystallise or unmix. VASP then calculated the cells in r²SCAN+rVV10 at one k-point, without spin. A cell counts as relaxed if no force is over 0.15 eV/Å. A learned potential proposes how the ions follow a strain or a field, and directions in which it slides are pinned. That can leave one cell's modulus a fifth too high. The moduli are Voigt's averages, an upper bound. Neighbours are counted within 1.32 times the cation's usual distance to its three nearest anions, and their means are over the cations. The mean bond length averages each kind of bond's median. The formation energy is from the elements' crystals and molecules, whose runs had their own cutoff and k-meshes, with no correction. The electrons' responses are plain r²SCAN's. The spectrum is of independent electrons on a finer mesh, with the empty bands raised by HSE06's shift. Tauc's line is fitted where α is 30,000 to 100,000 per cm, and no gap is given where it ends well below the cells' lowest transitions. The index is at 633 nm, from ε∞ in a finite field, with that spectrum's dispersion.", "check_against_measurements": {"summary": "Against measurements on dense films and bulk glasses of oxides and oxynitrides, this method's mean error, and its root-mean-square error in a change, were: density 1% low and 5% (45 cases); Young's modulus 18% low and 21% (29 cases); index 1% high and 3% (34 cases); dielectric constant κ 3% low and 37% (76 cases); Tauc gap 13% low and 23% (31 cases, and 1 with no value). Over amorphous materials of all sorts, they were 1% high and 2% for 50 bond lengths, and 1% high and 13% for 53 coordination numbers. No formation energy or thermal conductivity was compared.", "properties": {"density": {"bar": "met", "least_change_taken_as_resolved": "12%"}, "Young's modulus": {"bar": "missed, with an error in a change of 21% (23% among films), against a bar of 11% and 64% for predicting no change", "least_change_taken_as_resolved": "26%"}, "refractive index": {"bar": "missed, with an error in a change of 4.1% among films, against a bar of 3.5% and 19% for predicting no change", "least_change_taken_as_resolved": "7%"}, "dielectric constant κ": {"bar": "missed, with an error in a change of 37% (45% among films), against a bar of 15% and 90% for predicting no change", "least_change_taken_as_resolved": "45%"}, "Tauc gap": {"bar": "missed, with an error in a change of 23%, against a bar of 9% and 39% for predicting no change", "least_change_taken_as_resolved": "26%"}, "mean bond length": {"bar": "missed, with an error in a change of 2.7% among films, against a bar of 2% and 22% for predicting no change", "least_change_taken_as_resolved": "4%"}, "mean coordination number": {"bar": "missed, with an error in a change of 13% (15% among films), against a bar of 10% and 69% for predicting no change", "least_change_taken_as_resolved": "17%"}}}, "atoms_in_the_cell": {"Ge": 8, "O": 64, "Si": 19, "Ti": 3, "Zn": 4}, "density_g_per_cm3": 3.092, "youngs_modulus_gpa": 64.76, "mean_coordination": 4.118, "mean_bond_length_angstrom": 1.722, "formation_energy_ev_per_atom": -2.55, "static_dielectric_constant": 6.734, "refractive_index": 1.632, "tauc_gap_ev": 4.941, "bulk_modulus_gpa": 40.83, "shear_modulus_gpa": 26.205, "electronic_dielectric_constant": 2.61, "hse06_gap_between_levels_at_gamma_ev": 4.229, "failures": [], "structure_from_the_learned_potential": {"cubic_cell_side_angstrom": 11.246, "positions_angstrom": {"Ge": [[8.177, 3.785, 8.406], [0.402, 6.614, 9.485], [9.859, 1.209, 7.693], [7.416, 11.2, 6.498], [0.782, 0.606, 5.328], [11.043, 2.209, 2.729], [0.004, 4.982, 4.168], [5.085, 10.211, 8.543]], "O": [[11.093, 9.02, 3.874], [4.248, 9.096, 2.225], [10.346, 5.477, 5.61], [7.524, 6.791, 5.342], [0.107, 0.625, 3.693], [2.946, 5.894, 3.12], [0.784, 5.559, 10.857], [3.59, 9.345, 8.259], [8.518, 9.773, 10.617], [4.125, 6.076, 5.388], [3.606, 9.731, 11.033], [4.009, 4.21, 7.606], [0.073, 5.947, 2.813], [3.832, 6.801, 9.293], [4.521, 0.384, 9.456], [0.826, 2.591, 10.308], [10.488, 1.021, 6.062], [2.678, 7.122, 7.172], [0.086, 3.257, 4.135], [6.779, 1.264, 3.313], [7.339, 5.69, 2.939], [1.908, 0.218, 10.099], [1.971, 10.341, 1.744], [0.353, 5.744, 7.95], [1.455, 8.007, 9.355], [10.66, 8.281, 1.285], [10.089, 7.241, 9.822], [0.224, 7.85, 6.215], [8.632, 5.012, 9.58], [10.696, 0.45, 11.23], [2.597, 4.179, 1.211], [7.569, 7.311, 10.379], [7.942, 0.872, 0.877], [9.631, 2.887, 8.072], [9.279, 1.749, 2.917], [2.235, 8.007, 4.505], [8.931, 7.71, 3.319], [7.372, 3.34, 1.813], [6.901, 2.754, 8.956], [8.415, 6.998, 7.834], [5.839, 10.63, 7.039], [1.271, 1.77, 1.718], [3.14, 0.788, 3.348], [5.014, 4.363, 2.292], [11.173, 0.658, 8.652], [3.543, 0.949, 0.719], [1.284, 10.224, 5.699], [6.579, 9.076, 0.908], [1.477, 5.631, 5.323], [6.52, 3.644, 4.31], [10.8, 3.489, 1.457], [3.044, 3.382, 3.749], [2.399, 7.72, 0.876], [8.466, 0.192, 7.897], [7.622, 4.633, 6.96], [6.17, 9.274, 9.487], [7.162, 1.638, 5.95], [4.754, 1.84, 5.081], [8.181, 10.364, 5.221], [6.31, 8.038, 3.337], [2.139, 1.668, 5.6], [5.893, 6.531, 7.415], [9.337, 10.17, 2.358], [5.234, 6.855, 1.149]], "Si": [[7.804, 1.832, 2.161], [6.539, 4.32, 2.822], [7.531, 7.076, 3.763], [3.436, 4.444, 2.577], [2.794, 6.489, 4.616], [6.303, 2.083, 4.663], [3.277, 1.951, 4.461], [0.907, 8.783, 5.055], [5.587, 8.216, 1.9], [10.035, 8.683, 2.675], [0.507, 1.0, 10.111], [7.375, 6.246, 6.832], [3.42, 0.047, 10.607], [7.17, 8.851, 10.669], [0.299, 6.256, 6.427], [2.879, 7.922, 8.563], [8.654, 6.629, 9.404], [2.989, 9.177, 1.213], [2.45, 0.65, 1.906]], "Ti": [[0.963, 3.796, 0.402], [4.196, 5.945, 7.251], [9.217, 10.839, 0.603]], "Zn": [[5.372, 3.245, 8.196], [9.342, 0.027, 4.076], [3.911, 6.78, 11.15], [0.71, 6.916, 1.305]]}}, "structure_relaxed_by_dft": {"cubic_cell_side_angstrom": 11.096, "positions_angstrom": {"Ge": [[7.855, 3.582, 8.289], [0.284, 6.489, 9.272], [9.657, 1.163, 7.567], [7.278, 10.949, 6.392], [0.832, 0.691, 5.227], [10.904, 2.221, 2.663], [11.075, 5.027, 3.964], [4.949, 10.065, 8.333]], "O": [[0.147, 8.801, 3.734], [4.18, 9.008, 2.203], [10.076, 5.589, 5.325], [7.262, 6.587, 5.239], [0.25, 0.674, 3.568], [3.121, 5.973, 3.205], [0.77, 5.524, 10.672], [3.484, 9.153, 8.138], [8.489, 9.563, 10.438], [4.023, 5.604, 5.578], [3.652, 9.705, 10.849], [3.928, 3.938, 8.02], [0.226, 5.795, 2.498], [3.674, 6.639, 9.336], [4.438, 0.509, 9.18], [0.835, 2.626, 10.164], [10.316, 0.981, 5.914], [2.597, 6.829, 7.175], [0.077, 3.305, 4.043], [6.654, 1.225, 3.2], [7.446, 5.632, 2.746], [1.919, 0.287, 9.907], [1.996, 10.376, 1.647], [0.147, 5.622, 7.751], [1.3, 7.918, 9.183], [10.305, 8.495, 1.235], [9.822, 7.003, 9.784], [0.239, 7.839, 6.171], [8.26, 4.819, 9.486], [10.663, 0.416, 0.068], [2.721, 4.484, 1.088], [7.304, 7.19, 10.168], [7.997, 0.679, 0.87], [9.403, 2.838, 7.909], [9.148, 1.79, 2.953], [2.463, 7.936, 4.724], [8.94, 7.612, 3.447], [7.336, 3.222, 1.614], [6.75, 2.4, 8.861], [8.295, 6.759, 7.678], [5.614, 10.544, 6.81], [1.402, 1.987, 1.695], [3.235, 0.879, 3.303], [5.072, 4.31, 2.276], [10.992, 0.667, 8.533], [3.605, 1.108, 0.643], [1.37, 10.185, 5.644], [6.459, 8.985, 0.84], [1.37, 5.612, 5.187], [6.724, 3.616, 4.167], [10.592, 3.427, 1.337], [2.987, 3.444, 3.606], [2.231, 7.751, 0.845], [8.324, 0.066, 7.799], [7.347, 4.428, 6.829], [6.163, 9.322, 9.262], [7.218, 1.546, 5.789], [4.777, 2.043, 5.043], [8.069, 10.062, 5.171], [6.287, 7.918, 3.226], [2.165, 1.779, 5.538], [5.749, 6.387, 7.461], [9.209, 10.155, 2.589], [5.067, 6.755, 1.092]], "Si": [[7.743, 1.719, 2.058], [6.633, 4.256, 2.666], [7.486, 6.959, 3.697], [3.508, 4.553, 2.532], [2.869, 6.356, 4.763], [6.329, 2.104, 4.563], [3.305, 2.073, 4.398], [1.071, 8.709, 5.056], [5.487, 8.095, 1.828], [9.923, 8.699, 2.797], [0.499, 1.029, 9.975], [7.161, 6.045, 6.736], [3.415, 0.156, 10.431], [7.069, 8.758, 10.466], [0.167, 6.232, 6.263], [2.78, 7.73, 8.509], [8.393, 6.42, 9.275], [2.962, 9.143, 1.158], [2.53, 0.806, 1.862]], "Ti": [[0.975, 3.81, 0.418], [4.106, 5.612, 7.469], [9.288, 10.45, 0.66]], "Zn": [[4.966, 2.521, 8.514], [9.136, 0.199, 4.205], [3.521, 6.328, 0.143], [0.472, 7.054, 1.099]]}}, "run_times": ["melt and quench on the learned potential PET-MAD-S 1.6 (with VASP's single points, to correct its pressure), 6 runs (98 to 103 atoms): 4,497 to 7,396 s each on 4 vCPUs (Intel Xeon).", "r²SCAN+rVV10 relaxation in VASP, 6 runs (98 to 103 atoms): 1,281 to 2,571 s each on 16 vCPUs (AMD EPYC, Intel Xeon).", "r²SCAN response to a field in VASP, 4 runs (98 to 101 atoms): 1,196 to 2,347 s each on 16 vCPUs (AMD EPYC, Intel Xeon).", "r²SCAN+rVV10 force constants in VASP, 4 runs (98 to 101 atoms): 1,050 to 1,692 s each on 16 vCPUs (AMD EPYC, Intel Xeon).", "r²SCAN+rVV10 elastic constants in VASP, 5 runs (98 to 101 atoms): 2,174 to 3,590 s each on 16 vCPUs (AMD EPYC, Intel Xeon).", "HSE06 levels in VASP, 4 runs (98 to 101 atoms): 253 to 291 s each on 16 vCPUs (AMD EPYC).", "r²SCAN optical spectrum in VASP, 4 runs (98 to 101 atoms): 477 to 648 s each on 16 vCPUs (AMD EPYC, Intel Xeon).", "r²SCAN response to a field in VASP (again, by damped steps, as the Born charges had missed their sum rule) (98 atoms): 3,141 s on 16 vCPUs (AMD EPYC).", "r²SCAN+rVV10 elastic constants in VASP, with no result: 3,563 s on 16 vCPUs (AMD EPYC)."]}